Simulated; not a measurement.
{"formula": "YCu6O8Cl", "space_group": "Fm-3m", "property": "magnetic ordering temperature, exchange couplings and magnons", "method": {"name": "r²SCAN linear response, with a classical Monte Carlo", "program": "The DFT code and UppASD 6.0.2"}, "notes": ["These values belong to the calculated collinear order, which may well not be the real one, and another order would have others.", "The spins are turned slightly, with all the electrons free to relax, and the energy is mapped on E = −Σ J e·e over pairs of unit vectors, so a positive J favours parallel spins.", "The model leaves out anisotropy, which can hold a collinear order against a small gain.", "The Curie–Weiss temperature is much rougher than an ordering temperature, and can have the wrong sign where couplings compete.", "A coupling's neighbours are the number of such pairs that an atom of its first site has, on average.", "The remaining notes are on the crystal's structure and ground state.", "Without a U, r²SCAN can turn an insulating oxide or halide with moments into a metal.", "r²SCAN can give a metal moments that are too large, or that the real one lacks, and can choose the wrong order."], "caution": "Some of these results are doubtful; see the notes after them.", "values": {"curie_temperature_K": null, "mean_field_temperature_K": null, "curie_weiss_temperature_K": 89, "model_keeps_the_order": false, "magnon_bandwidth_meV": null, "mean_spins_with_what_they_induce_μB": {"Cu": 0.59}, "chief_couplings": [{"pair": "Cu–Cu", "distance_Å": 3.24, "neighbours": 2.67, "spins": "parallel", "J_meV": 8.2}, {"pair": "Cu–Cu", "distance_Å": 3.24, "neighbours": 2.67, "spins": "parallel", "J_meV": 4.0}, {"pair": "Cu–Cu", "distance_Å": 3.24, "neighbours": 2.67, "spins": "opposed", "J_meV": -1.9}, {"pair": "Cu–Cu", "distance_Å": 4.59, "neighbours": 6, "spins": "33% opposed", "J_meV": {"from": 0.3, "to": 2.6}}, {"pair": "Cu–Cu", "distance_Å": 5.62, "neighbours": 16, "spins": "33% opposed", "J_meV": {"from": -2.7, "to": 0.2}}, {"pair": "Cu–Cu", "distance_Å": 6.49, "neighbours": 12, "spins": "parallel", "J_meV": {"from": -4.4, "to": 5.8}}, {"pair": "Cu–Cu", "distance_Å": 7.25, "neighbours": 16, "spins": "33% opposed", "J_meV": {"from": -0.35, "to": -0.07}}, {"pair": "Cu–Cu", "distance_Å": 8.58, "neighbours": 32, "spins": "33% opposed", "J_meV": {"from": -0.1, "to": 0.39}}, {"pair": "Cu–Cu", "distance_Å": 9.18, "neighbours": 6, "spins": "parallel", "J_meV": {"from": -0.5, "to": 0.2}}]}, "structure": {"cell": {"a": 9.177}, "sites": [["Y", "4a", 0, 0, 0], ["Cu", "24d", 0, 0.25, 0.25], ["Cl", "4b", 0.5, 0.5, 0.5], ["O", "32f", 0.1446, 0.1446, 0.1446]], "relaxed_in": "r²SCAN", "starting_structure": "a calculated one from the Materials Project"}, "ground_state": {"method": "r²SCAN", "program": "dft", "energy_above_hull_meV_per_atom": 0, "magnetic_order": "ferrimagnetic"}, "notes_on_the_results": {"notes": ["An oxide or a halide without a gap is often a false metal, whose couplings can be far from the real crystal's.", "In this calculation it is a metal. The moment on O (0.12 μB) counts as induced, and not as a spin. Induced moments are by Hirshfeld's partitioning.", "All of one atom's couplings add up to: Cu +39.3 meV. In such a sum each counts as positive where it favours this order. The model fades them out between 12 and 24 Å, and each sum is of the faded ones, though the chief couplings are given whole. Pairs that the crystal's symmetry relates have different couplings in this order, which no Heisenberg model on a rigid lattice would give. One cause may be that the order strains the cell, so that the pairs' lengths differ from those listed by up to 0.03 Å. The couplings are therefore averaged for all but the magnons, and then add up to: Cu +9.63 meV. In the model, parallel spins lie 6.9 meV per spin below this order, with the structure held.", "Cooled in UppASD, the model ends in another collinear order, 6.9 meV per spin below this order. That gain is 59.0% of the cooled state's energy. In that state the Cu–Cu pairs at 3.24 Å that are opposed in this order have a mean cosine of +1.00, and the Cu–Cu pairs at 5.62 Å that are opposed in this order have a mean cosine of +1.00.", "In a classical Monte Carlo (UppASD) the cooled state orders at 51 K, against 91 K in mean field. Since that state isn't the collinear order that was calculated, neither of its temperatures is given as a value. Couplings from small turns may not hold so far from the calculated order, so they suggest only that turning some spins would lower it. Moments this small change their size as they turn, which the model leaves out, so the temperatures may be wrong by a factor of two or more. In a ferrimagnet the Curie–Weiss temperature describes only the susceptibility far above the transition, and says little about the transition itself.", "The response is on a k-mesh of 512 points, with a smearing of 0.1 eV.", "A metal's distant couplings converge slowly. In our test on 142 metals of up to 16 atoms, by the force theorem, a k-mesh 1.5 times as fine, with the couplings faded out by 36 Å, changed the mean-field temperature by a median 1%. It changed those stiffnesses and magnon speeds that we would give as values by a median 3%, and one in ten by over 14%, and it reversed the order's stability against small turns in 9 of the metals.", "The remaining notes are on the crystal's structure and ground state.", "In its magnetic order, a distortion strains the crystal by up to 0.4% and shifts atoms by up to 0.03 Å, which is averaged out in the structure that is given."]}, "run_times": {"this_property": ["r²SCAN single point (16 atoms, 72 k-points, spin-polarised, light settings): 13 s on 4 vCPUs (AMD EPYC).", "r²SCAN single point with exchange couplings (16 atoms, 8×8×8 k-mesh, spin-polarised): 13 min on 8 vCPUs (Intel Xeon).", "UppASD, classical Heisenberg Monte Carlo temperature scan with the model's ground state and spin waves (6 spins and 5,342 couplings per cell, supercells of some thousands of spins): 9.2 min on 2 vCPUs (AMD EPYC).", "Together these used 2.0 vCPU-hours."]}}